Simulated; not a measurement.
{"formula": "C6H18Cl3InO3S3", "space_group": "P-1", "property": "effective masses", "method": {"name": "r²SCAN+rVV10 without spin–orbit coupling or phonons, as the bare bands' conductivity masses, averaged over each edge's carriers at 300 K", "program": "The DFT code and BoltzTraP2 26.3.1"}, "notes": ["A carrier's mass is the harmonic mean over directions.", "The distance to the next band is the least at one k-point, among the states within 0.1 eV of the edge.", "Coordinates of k are in the reciprocal axes of the conventional cell.", "The remaining notes are on the crystal's structure and ground state.", "In a crystal of molecules, the gap in r²SCAN+rVV10 was typically 35 to 45% narrower than by G₀W₀ in our tests."], "caution": "The crystal's structure or ground state is in some doubt; see the notes after the results.", "structure": {"cell": {"a": 7.815, "b": 8.707, "c": 13.185, "alpha": 76.68, "beta": 77.05, "gamma": 63.98}, "sites": [["In", "2i", 0.2397, 0.2233, 0.2531], ["H", "2i", 0.0658, 0.1713, 0.8396], ["H", "2i", 0.0991, 0.2304, 0.9542], ["H", "2i", 0.1039, 0.2463, 0.6427], ["H", "2i", 0.1491, 0.3551, 0.5142], ["H", "2i", 0.1564, 0.8648, 0.903], ["H", "2i", 0.2102, 0.2888, 0.8276], ["H", "2i", 0.1795, 0.8909, 0.0308], ["H", "2i", 0.2005, 0.901, 0.6725], ["H", "2i", 0.2809, 0.7845, 0.565], ["H", "2i", 0.2591, 0.6105, 0.4498], ["H", "2i", 0.3459, 0.1834, 0.5765], ["H", "2i", 0.3386, 0.7614, 0.3585], ["H", "2i", 0.367, 0.7231, 0.9644], ["H", "2i", 0.3622, 0.4999, 0.7903], ["H", "2i", 0.4264, 0.8794, 0.5928], ["H", "2i", 0.4782, 0.7145, 0.1566], ["H", "2i", 0.4917, 0.4578, 0.6075], ["H", "2i", 0.4979, 0.5303, 0.1096], ["C", "2i", 0.1645, 0.1909, 0.877], ["C", "2i", 0.1951, 0.2324, 0.5666], ["C", "2i", 0.2546, 0.8532, 0.9543], ["C", "2i", 0.2817, 0.8916, 0.5936], ["C", "2i", 0.3599, 0.6261, 0.3802], ["C", "2i", 0.5029, 0.5784, 0.1775], ["O", "2i", 0.302, 0.0595, 0.4058], ["O", "2i", 0.3622, 0.3701, 0.3091], ["O", "2i", 0.4546, 0.9498, 0.7825], ["S", "2i", 0.1606, 0.0831, 0.5093], ["S", "2i", 0.3074, 0.5646, 0.2742], ["S", "2i", 0.3728, -0.0061, 0.8948], ["Cl", "2i", 0.082, 0.5867, 0.6658], ["Cl", "2i", 0.1414, 1.0163, 0.2046], ["Cl", "2i", 0.2362, 0.4012, 0.0782]], "relaxed_in": "r²SCAN+rVV10", "starting_structure": "a measured one from the Crystallography Open Database"}, "values": {"electron_mass_mₑ": 6.7, "electron_masses_by_direction_mₑ": {"at 19° from [1−10]": 3.6, "at 8° from [101]": 10, "at 12° from [11−1]": 13}, "electron_density_of_states_mass_mₑ": 6.4, "effective_density_of_conduction_states_at_300_K_per_cm3": 4e+20, "conduction_bottom_at": "near k = (0.21, 0.26, 0.24)", "distance_to_the_next_conduction_band_eV": 0.01, "hole_mass_mₑ": 6.5, "hole_masses_by_direction_mₑ": {"at 3° from a": 2.4, "at 16° from the normal to the ab plane": 40, "at 25° from the normal to the ac plane": 42}, "hole_density_of_states_mass_mₑ": 9.1, "effective_density_of_valence_states_at_300_K_per_cm3": 6.9e+20, "valence_top_at": "Γ", "distance_to_the_next_valence_band_eV": 0.0}, "ground_state": {"method": "r²SCAN+rVV10", "program": "dft", "energy_above_hull_meV_per_atom": 110, "magnetic_order": "none"}, "notes_on_the_results": {"notes": ["The remaining notes are on the crystal's structure and ground state.", "The crystal's relaxation moved far from the starting structure."], "on_the_method": {"known_error": "We have no test on crystals of molecules or on bands as narrow as its electrons' and holes', whose masses depend strongly on the functional, and whose real carriers often hop as small polarons."}}, "run_times": {"this_property": ["r²SCAN+rVV10 single point with band energies, 6 runs (68 atoms, 18 k-points): from 8 s (bands at 1 k-point) to 57 s (bands at 320 k-points) on 16 vCPUs (AMD EPYC), summing to 3.3 min.", "BoltzTraP2, band interpolation and Boltzmann transport (68 atoms, 7 bands, 341 irreducible k-points): 4 s on 4 vCPUs (Intel Xeon).", "Together these used 53 vCPU-minutes."]}}